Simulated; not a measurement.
{"formula": "CaNi2RuGa4", "space_group": "R-3m", "property": "Bader charges", "method": {"name": "r²SCAN, with Bader's analysis of the density", "program": "our DFT code", "known_error": "In our tests on over 100 crystals, our DFT code's and VASP's mean charges of an element differed by 0.01 e in the median, and by about 0.3 e at most, in perchlorates, where our DFT code's match a calculation with all the electrons."}, "notes": ["Sites are numbered by element in the order of the structure's list, and are given only where an element's atoms differ by 0.05 e or more.", "A Bader charge is not an oxidation state: in a salt it's usually smaller, and in an alloy it also counts how the atoms share the space.", "Our own script averages the atoms' charges, and gives any maximum of the density on a bond between two like atoms of a non-metal or metalloid to those atoms.", "Electrons between the atoms, as in an electride, count as an atom's unless the density has a maximum there."], "structure": {"cell": {"a": 4.057, "c": 27.236}, "sites": [["Ca", "3a", 0, 0, 0], ["Ni", "6c", 0, 0, 0.2291], ["Ru", "3b", 0, 0, 0.5], ["Ga", "6c", 0, 0, 0.131], ["Ga", "6c", 0, 0, 0.406]], "relaxed_in": "r²SCAN", "starting_structure": "a calculated one from the Alexandria database"}, "values": {"mean_charges_e": {"Ca": 1.37, "Ni": -0.43, "Ru": -0.67, "Ga": 0.04}, "charges_of_unlike_sites_e": {"Ga1": 0.39, "Ga2": -0.32}, "mean_basin_volumes_Å3": {"Ca": 15.0, "Ni": 14.9, "Ru": 16.1, "Ga": 17.1}}, "ground_state": {"method": "r²SCAN", "program": "our DFT code", "energy_above_hull_meV_per_atom": 75, "magnetic_order": "none"}, "run_times": {"this_property": ["Our DFT code, r²SCAN single point with Bader charges (8 atoms, 722 k-points): 27 s on 4 vCPUs (AMD EPYC)."]}}